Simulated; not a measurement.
{"formula": "KCuPaS4", "space_group": "P2_1/m", "property": "optical response and colour of a metal", "method": {"name": "r²SCAN", "program": "dft", "known_error": "In our tests on 21 metals, its reflectance near 633 nm missed the measured one by 4 percentage points in the median, but by 19 to 28 in copper, TiN and AuAl₂, and in an earlier test by 38 in VN."}, "notes": ["The spectrum is that of independent particles, without local fields or spin–orbit coupling. The free electrons' damping isn't calculated, but taken as 0.1 eV. The transitions between bands are smeared by 0.1 eV, and their lifetimes, which would smooth peaks and dips, are left out.", "A reflectance is a flat surface's at normal incidence, and the colour is that of its mirror reflection in daylight. They and ε are means over polarisations. The film is free-standing and has that mean ε, and the sunlight is AM1.5G. The sphere is far smaller than the wavelength, and a value for a range is a mean over photon energy.", "The lowest plasmon is taken as the first energy at which ε₁ rises through zero with an ε₂ under 2, or under 5 if that zero is sharp. The strongest peak of energy loss can lie far higher. Over 8 eV ε₁ often grazes zero, so the plasmon can be many eV wide, and another zero could have counted. Its energy hasn't been tested against measurement.", "The remaining notes are on the crystal's structure and ground state.", "Few compounds of Pa have been made, so a missing competing phase is likelier than usual."], "structure": {"cell": {"a": 6.641, "b": 5.644, "c": 8.864, "beta": 107.83}, "sites": [["K", "2e", 0.2476, 0.25, 0.4476], ["Cu", "2e", 0.7394, 0.25, 0.8241], ["Pa", "2e", 0.2322, 0.25, 0.938], ["S", "2e", 0.9309, 0.25, 0.0836], ["S", "2e", 0.9472, 0.25, 0.6667], ["S", "4f", 0.4812, 0.5171, 0.7973]], "relaxed_in": "r²SCAN", "starting_structure": "a calculated one from the Alexandria database"}, "values": {"unscreened_plasma_energy_of_free_electrons_eV": 2.53, "least_unscreened_plasma_energy_over_polarisations_eV": 0.06, "polarisation_of_plasmon_and_onset": "in the direction in which the crystal conducts best", "lowest_plasmon_eV": 15.5, "interband_onset_eV": 0.74, "reflectance_percent": {"450 nm": 27, "550 nm": 39, "633 nm": 37, "650 nm": 36}, "permittivity_at_633_nm": {"ε1": 7.9, "ε2": 9.8}, "interband_ε2": {"0.5 eV": 0.0, "0.75 eV": 0.48, "1 eV": 3.1, "1.25 eV": 2.8, "1.5 eV": 4.7, "2 eV": 11, "3 eV": 4.4, "5 eV": 3.8}, "colour_CIELAB": {"L*": 68, "a*": -4, "b*": 13, "C*": 13}, "sunlight_absorbed_by_an_opaque_piece_percent": 65, "daylight_through_a_10_nm_film_percent": 45, "width_of_hyperbolic_range_eV": 0.58, "absorption_of_a_small_sphere_in_water_um2_per_um3": {"400 to 700 nm": 19, "700 to 1350 nm": 4.9}, "mean_interband_ε2_from_800_to_2500_nm": 2.2}, "ground_state": {"method": "r²SCAN", "program": "dft", "energy_above_hull_meV_per_atom": 27, "magnetic_order": "none"}, "notes_on_the_results": {"notes": ["The free electrons' plasma energy is 2.53 eV (4.4 along b, 0.2 along a and 0.1 perpendicular to the ab plane). The plasmon is given for light polarised in the direction in which the crystal conducts best. That polarisation's ε₁ first rises through zero at 1.24 eV, but with an ε₂ of 6.7 that is too damped to count as a plasmon. The lowest zero that is sharp, or has little loss, is the plasmon at 15.50 eV.", "Up to 8 eV, the mean ε₂ of the transitions between bands has local peaks of 11 at 2.0 eV and 7.3 at 7.2 eV. For light polarised in the direction in which the crystal conducts best, the ε₂ of the transitions between bands first reaches 1 at 0.74 eV. A clear window, in which it stays under 1 just above the plasmon, is looked for only where the plasmon lies under 5 eV.", "At 633 nm, by axis, ε is 2.6 + 13i along b, 7.6 + 3.2i at 6° from c and 14 + 13i nearly perpendicular to the bc plane. Depending on the polarisation, the reflectance runs from 24 to 43%, a contrast of 19 points.", "Between 0.5 and 5 eV, a small sphere of it in water absorbs with its most prominent peak at 3.24 eV, where its cross-section for each volume is 31 μm² per μm³ and ε is −0.64 + 4.2i for the polarisation that absorbs most. The sphere's plasmon needs ε₁ near −3.5 and a small ε₂.", "From 0.3 eV, the lowest energy that is looked at, to 0.88 eV the crystal is hyperbolic: ε₁ is negative for one polarisation and positive for another, and in both larger in size than ε₂. The loss matters least at 0.60 eV, where ε is −39 + 8.7i along b and 7.3 + 0.00i perpendicular to the ab plane. Its upper end is set by the negative ε₁, and just beyond it ε is −7.8 + 8.0i along b.", "Correlation, which makes the electrons of a narrow f band heavier, is left out, so the real plasma energies are probably lower. Its free electrons move almost only along one direction. Such a metal often opens a gap by a Peierls distortion, which needs a larger cell or less symmetry than the relaxation allows. r²SCAN misplaces the f levels of Pa, so the transitions from or to them are unreliable."]}, "run_times": {"this_property": ["r²SCAN single point with independent-particle optics (14 atoms, 200 k-points, 100-point k-mesh for the optics, 179 bands, k·p interpolation between the k-points): 93 s on 16 vCPUs (Intel Xeon)."]}}